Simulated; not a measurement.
{"formula": "Sn2Se3", "space_group": "Pnma", "property": "surface energy and band edges", "of": {"face": "(1 0 0)", "termination": "Sn (out of SnSe), with Se (out of SnSe) at 1.29 Å, Se at 1.80 Å, Sn (out of SnSe) at 2.95 Å, Se (out of SnSe) at 4.27 Å and SnSe at 4.68 Å beneath it as cut"}, "method": {"name": "r²SCAN+rVV10 on a slab, with HSE06 for the band edges that are marked so", "program": "dft", "known_error": "In our tests on ten faces, ionisation energies were on average 0.4 eV off in HSE06 and 0.8 in r²SCAN, and up to 1.1 and 1.7 too low (MgO), and seven faces' affinities 0.3 and 0.4 eV off on average, and up to 0.9 and 1.2; the surface energy is untested."}, "notes": ["Layers, chains or molecules can stay where the learned potential left them, with forces under the limit, so the outer atoms' moves are unsure.", "The cut isn't flat, but goes round some atoms.", "The cut breaks only long contacts, 17.4 Sn–Se (3.29 to 3.49 Å) per nm², for the two new faces together.", "The slab is bare and stoichiometric. A learned potential (PET-OMat) chose its cut and starting positions, from which r²SCAN+rVV10 relaxed it, with its middle held. A reconstruction may have been missed.", "The values leave out spin–orbit coupling."], "caution": "The crystal's structure or ground state is in some doubt; see the notes after the results.", "values": {"surface_energy_J_per_m2": 0.32, "ionisation_energy_eV": 4.72, "electron_affinity_eV": 4.37, "ionisation_energy_hse06_eV": 4.83, "electron_affinity_hse06_eV": 4.17, "gap_at_face_eV": 0.35, "tensile_surface_stress_averaged_over_directions_N_per_m": 0.5, "outer_atoms_move_out_from_slab_middle_A": {"Sn": -0.03}}, "structure": {"cell": {"a": 9.372, "b": 3.929, "c": 14.643}, "sites": [["Sn", "4c", 0.0229, 0.25, 0.1655], ["Sn", "4c", 0.1624, 0.25, 0.5522], ["Se", "4c", 0.0212, 0.25, 0.3904], ["Se", "4c", 0.1608, 0.25, 0.9925], ["Se", "4c", 0.2848, 0.25, 0.7154]], "relaxed_in": "r²SCAN+rVV10", "starting_structure": "a guess, made by putting other elements into another crystal's structure, and relaxing or resizing it with learned potentials", "slab": {"atoms": 60, "thickness_A": 28.1, "surface_cell": {"a": 3.93, "b": 14.64, "gamma": 90.0}}}, "ground_state": {"method": "r²SCAN+rVV10", "program": "dft", "energy_above_hull_meV_per_atom": 6, "magnetic_order": "none"}, "notes_on_the_results": {"notes": ["The remaining notes are on the crystal's structure and ground state.", "In r²SCAN+rVV10, a gap as narrow as this crystal's is often half the real one, or less."]}, "run_times": {"this_property": ["The learned potential PET-OMat, first guess at the structure, which DFT may not use (20 atoms): 11 s on 4 vCPUs (Intel Xeon).", "The learned potential PET-OMat, screening and relaxations of candidate slabs, 3 runs (at most 128 atoms): from 59 s (1 face) to 8.2 min (13 faces) on 16 vCPUs, summing to 10 min.", "r²SCAN+rVV10 relaxation in a fixed cell, 6 runs (cell with vacuum): from 25 s (20 atoms, 18 k-points, 5 steps) to 3.0 min (40 atoms, 12 k-points, 5 steps) on 16 vCPUs, summing to 9.2 min.", "r²SCAN+rVV10 single point, 2 runs (20 atoms, cell with vacuum): 19 s (10 k-points) and 51 s (24 k-points) on 4 vCPUs (AMD EPYC).", "r²SCAN+rVV10 single point, 10 runs: from 11 s (40 atoms, 5 k-points, cell with vacuum) to 91 s (60 atoms, 16 k-points, cell with vacuum) on 16 vCPUs (AMD EPYC), summing to 6.2 min.", "r²SCAN+rVV10 single point with band energies, 3 runs (bands at 21 k-points, cell with vacuum): from 71 s (40 atoms, 24 k-points) to 3.2 min (60 atoms, 16 k-points) on 16 vCPUs (AMD EPYC), summing to 7.2 min.", "r²SCAN+rVV10 single point with band energies (20 atoms, 32 k-points, bands at 1 k-point): 28 s on 4 vCPUs (AMD EPYC).", "HSE06 single point with band energies (20 atoms, 32 k-points, bands at 6 k-points): 80 s on 32 vCPUs (AMD EPYC).", "HSE06 single point, 3 runs (cell with vacuum): from 73 s (20 atoms, 10 k-points) to 4.3 min (40 atoms, 10 k-points) on 16 vCPUs (AMD EPYC), summing to 7.9 min.", "Together these used 12 vCPU-hours.", "These runs were for 3 cuts of its faces together."]}}